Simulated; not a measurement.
{"step": "Ir(CO)2* → Ir(CO)* + CO*", "face": "IrAl(110)", "about": "Part of a network of reactions for the thermal atomic layer deposition of IrAl on itself. The slab was cut from the crystal at rev-vdW-DF2's lattice (a = 3.006 Å), and is 6.5 Å thick, with its lowest 50% of atoms held and Al and Ir outermost. In rev-vdW-DF2 it had the lowest surface energy, by only 1 to 3%, of 8 endings of 5 low-index faces that aren't polar, each in its smallest cell, at chemical potentials midway between those of the film's equilibria with its two neighbouring solids. In rev-vdW-DF2's tests of this slab with Cl, CO and an adatom, a finer k-mesh than the energies' moved an energy of adsorption by up to 0.04 eV (2.2%), a wider cell (where the site was the same) by 0.02 eV (1.0%), and more held layers by 0.08 eV (4.1%), where the percentages are of those energies' mean size.", "method": "Plane-wave PAW DFT in our DFT code. rev-vdW-DF2 made the structures and vibrations, from starts that learned potentials proposed, and r²SCAN+rVV10, optB88-vdW and RPBE are single points on those structures. optB88-vdW is close kin to rev-vdW-DF2, so their agreement shows little, and RPBE has no dispersion, so it binds large fragments too weakly. A star marks what is adsorbed. Each fragment is alone in its cell on a clean face, where a film that grows is crowded and rough. Energies are electronic, with no zero-point energy unless they say so. The slab is Al32Ir32, with its lowest 32 atoms held, in a cell of 1.02 nm² by 25 Å, with a dipole correction. Its k-mesh is 2×2 shifted for structures and 3×3 for energies, which are extrapolated from a Gaussian smearing of 0.2 eV. Each energy had a search for lower electronic states. rev-vdW-DF2's also tested for a magnet, and the other methods have spin only where it found one. Wavenumbers are with the slab held still, so by the reduced mass the stretch of a bond to one of its atoms is too low, by up to about half where that atom is much the lighter. Reactants and products are each at their lowest found, and apart, from runs that aren't among those timed here. Atoms count as bonded within 1.22 times the sum of their covalent radii plus 0.1 Å, and hollows of different stacking aren't told apart.", "search": "The learned potential PET-MAD began 18 scans and 40 guesses with the bonds half made, and refined the lowest, which it also tried at 24 other places. Another learned potential climbed from 32 copies of the lowest tops. DFT tried 3 of the lowest paths, and a lower one may exist. Moves between sites and conformers are taken to be faster than the step. One calculator jumped between all these structures, which is the likely cause of any warning on its trajectory's energy.", "known_errors": ["Against 15 barriers of small molecules on Ru, Rh, Ir and NiAl, derived from measurements (three are those of functionals that match molecular beams, one of them RPBE), the mean absolute error was 0.41 eV (46% of the mean size) in rev-vdW-DF2, 0.50 (55%) in r²SCAN+rVV10, 0.35 (39%) in optB88-vdW and 0.16 (18%) in RPBE. On average rev-vdW-DF2 put the 7 from the gas 0.56 eV (77%) too low, the 5 splittings on the surface 0.29 eV (31%) too low and the 3 recombinations 0.28 eV (22%) too high. In rev-vdW-DF2, 29 differences between them of over 0.2 eV (0.87 on average) were 58% off, and 86% had the right sign. So rev-vdW-DF2 missed our pass mark (0.2 eV and 25%, with differences under 50% off and 85% right in sign). RPBE met it. Trends between faces are barely tested. No measured case had a halogen, a precursor or a large ligand, or was on Mo or a silicide.", "In all 26 whole reactions that were checked against tabulated enthalpies (of metal halides, carbonyls and RuO₄), all four methods put the way from the gaseous precursor to the film too far uphill, by a mean 1.6 to 1.9 eV a molecule (47% to 57% of the mean size). Their spread doesn't show this error, and how it's shared among the steps is unknown.", "A random 162 steps were searched again on PET-MAD alone, about three times as hard and from another seed. In rev-vdW-DF2 its top was over 0.1 eV lower (about 14% of a typical barrier) in 24, and that much higher in 11. Only 10 of the lower ones were converged saddles that lead to the products, and those were at most 0.5 eV lower.", "As a test of the program alone, VASP made r²SCAN+rVV10 single points on the same structures for 1099 steps of smaller fragments without spin. Its barriers differed from our DFT code's by a mean 0.004 eV (0.6% of their mean size), and by at most 0.03."], "outcome": "The top is a saddle that was converged on DFT's forces, with a negative curvature along its mode. DFT relaxations from its two sides gave the structures before and after it. Those could stop at 0.05 eV/Å, so either may be a shelf and no true minimum.", "top_above_the_reactants_eV": {"rev-vdW-DF2": 0.57, "r²SCAN+rVV10": 0.54, "optB88-vdW": 0.63, "RPBE": 0.74, "range": "0.20 eV, 32% of their mean size (0.09 eV without RPBE)"}, "reaction_energy_eV": {"rev-vdW-DF2": 0.03, "r²SCAN+rVV10": 0.0, "optB88-vdW": 0.04, "RPBE": 0.02, "range": "0.04 eV, of values near zero (0.04 eV without RPBE)", "signs": "too near zero to tell"}, "rates": {"about": "By transition-state theory, at kT/h over the highest in free energy of the top and the two sides, with no tunnelling, diffusion or count of equivalent paths. Where two fragments meet, a constant is per site, and is to be multiplied by both coverages. The adsorbate's atoms vibrate harmonically on a rigid slab, with imaginary modes and those under 50 cm⁻¹ raised to that, which understates the entropy of what is loosely bound.", "°C": [200, 300, 400], "forward": {"rev-vdW-DF2_zero_point_change_to_the_top_eV": -0.04, "rev-vdW-DF2_prefactor_over_the_top_at_300_°C_per_s": "1.8e+12", "log10_rate_constant_per_s": {"rev-vdW-DF2": [6.6, 7.6, 8.3], "r²SCAN+rVV10": [6.9, 7.8, 8.5], "optB88-vdW": [5.9, 7.1, 7.9], "RPBE": [4.8, 6.1, 7.0], "range": [2.1, 1.7, 1.5], "range_without_RPBE": [1.0, 0.7, 0.6]}}, "backward": {"rev-vdW-DF2_zero_point_change_to_the_top_eV": -0.05, "rev-vdW-DF2_prefactor_over_the_top_at_300_°C_per_s": "2.7e+12", "log10_rate_constant_per_s": {"rev-vdW-DF2": [7.1, 8.1, 8.7], "r²SCAN+rVV10": [7.0, 8.0, 8.7], "optB88-vdW": [6.6, 7.6, 8.4], "RPBE": [5.2, 6.5, 7.4], "range": [1.9, 1.6, 1.3], "range_without_RPBE": [0.5, 0.5, 0.3]}}}, "in_rev-vdW-DF2": {"apart": {"Ir(CO)2*": "Ir to 2 Al and 2 Ir", "Ir(CO)*": "Ir to 2 Al and 2 Ir", "CO*": "C to 1 Ir"}, "along_the_path": {"before": {"eV_against_the_top_on_the_structures_mesh": -0.06, "parting_Ir1–C2_Å": 2.34, "bonded": "Ir to 2 Al and 2 Ir; C to 2 Ir"}, "top": {"eV_against_the_top_on_the_structures_mesh": 0.0, "parting_Ir1–C2_Å": 2.59, "bonded": "Ir to 2 Al and 2 Ir; C to 2 Ir"}, "after": {"eV_against_the_top_on_the_structures_mesh": -0.58, "parting_Ir1–C2_Å": 3.73, "bonded": "Ir to 2 Al and 2 Ir; C to 1 Ir"}}, "at_the_top": {"bonds_to_the_slab_Å": {"Ir1–Al(s)": [2.38, 2.41], "Ir1–Ir(s)": [2.75, 2.88], "C2–Ir(s)": [1.95, 2.4]}, "own_bonds_Å": {"C2–O3": 1.19, "Ir1–C4": 1.86, "C4–O5": 1.16}, "bader_charge_e": -1.27, "bader_charges_e": {"Ir1": -0.7, "C2": 0.7, "O3": -1.08, "C4": 0.92, "O5": -1.11}, "work_function_eV": {"clean": 5.22, "with_it": 5.53}, "d_band_centre_of_the_bonded_atoms_when_clean_eV": -1.69, "largest_move_of_a_slab_atom_Å": 0.28, "wavenumbers_cm-1": "176i 45 64 86 95 116 134 196 302 402 449 455 501 1721 1975", "structure_Å": "Ir1 0.00 0.00 1.64; C2 2.57 0.29 1.48; O3 2.42 0.14 2.66; C4 -1.20 0.90 2.75; O5 -1.96 1.46 3.42; Al(s) 0.73 1.39 -0.15; Al(s) -1.04 -1.42 0.00; Ir(s) -1.87 1.16 -0.22; Ir(s) 1.69 -1.27 -0.13; Ir(s) 3.36 1.08 -0.11"}}, "run_times": ["a search for a fragment's poses with the learned potential PET-MAD (69 atoms): 524 s on 16 vCPUs (Intel Xeon).", "a search for a step's saddles with the learned potential PET-MAD (69 atoms): 764 s on 16 vCPUs (AMD EPYC).", "rev-vdW-DF2 search for a saddle and its ends in our DFT code, with the learned potential PET-MAD choosing the steps, 2 runs (69 atoms): 291 to 386 s each on 16 vCPUs (AMD EPYC).", "rev-vdW-DF2 relaxation of a slab in our DFT code (64 atoms): 18 s on 16 vCPUs (AMD EPYC).", "rev-vdW-DF2 single point on a slab in our DFT code, with a search for lower electronic states, 3 runs (64 to 69 atoms): 13 to 169 s each on 16 vCPUs (AMD EPYC).", "r²SCAN+rVV10 single point on a slab in our DFT code, with a search for lower electronic states, 2 runs (64 to 69 atoms): 79 to 98 s each on 16 vCPUs (AMD EPYC).", "optB88-vdW single point on a slab in our DFT code, with a search for lower electronic states, 2 runs (64 to 69 atoms): 30 to 123 s each on 16 vCPUs (AMD EPYC, Intel Xeon).", "RPBE single point on a slab in our DFT code, with a search for lower electronic states, 2 runs (64 to 69 atoms): 19 to 23 s each on 16 vCPUs (AMD EPYC).", "searches for saddles and their ends with a learned potential, and not DFT (69 atoms): 11 s on one shared H100.", "rev-vdW-DF2 force constants of an adsorbate by finite differences in our DFT code (69 atoms): 837 s on 16 vCPUs (Intel Xeon)."]}